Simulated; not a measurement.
{"material": "P6₃/mmc Pt₂Si₃(0001) on Pmmn Ag₃Sn(100)", "family": "joints between two conductors", "design": {"substrate": "Ag3Sn", "film": "Pt2Si3", "fit": 1}, "method": "One abrupt interface between two stoichiometric slabs in vacuum, at 0 K, with the film strained to the substrate. Indices are on the axes of each space group's standard setting. Each crystal was relaxed beforehand in r²SCAN+rVV10 in VASP. The learned potential PET-MAD ranked its faces and endings, and with D3 chose the arrangement, and but for magnetic metals and some other magnets set the film's thinning and inner displacements and each slab's far face, which DFT holds as they are. r²SCAN+rVV10 in our DFT code (PAW, 480 eV, dipole correction) relaxed up to 6 Å on each side of the interface, and the same atoms of each slab alone, for up to three pairs of endings. The values are those of the pair with the highest work of separation less the cost of its two cuts, which is the potential's less what the bare slabs gain in DFT.", "check_against_measurements": {"summary": "The works were compared with published values for 30 pairs. The 6 pairs of solid elements, whose values rest on estimated surface energies, were 0.27 J/m² off (root mean square), but the 24 of a metal on a carbide, nitride or boride, mostly measured as liquid drops and then raised by 28% (the median by which the solid metals' calculated surface energies exceed their liquids' measured surface tensions), were 1.3 J/m² too high on average, and their differences hardly beat predicting none (1.15 against 1.26 J/m²). The work functions of 41 faces, nearly all of elements, were 0.31 eV off, and 0.11 eV too low on average. Works between other compounds, and the distance, are unchecked. About a fifth of the library was added after this comparison: most of its magnets, ordered alloys and semimetals, every crystal of over 24 atoms, and those with Pr, Nd or a noble gas.", "properties": {"work of separation": {"bar": "missed, with an error in a change of 1.18 J/m², against a bar of 0.45 and 1.44 for predicting no change", "least_change_taken_as_resolved": "1.45 J/m²"}, "contact potential": {"bar": "missed, with an error in a change of 0.41 eV, against a bar of 0.30 and 0.82 for predicting no change", "least_change_taken_as_resolved": "0.45 eV"}}}, "warnings": ["Nothing tests how far the two crystals would react in time, or whether this interface could be grown. Other faces, endings or oxygen contents can give very different values."], "caution": "Some of these results are doubtful; see the notes after them.", "substrate": {"formula": "Ag3Sn", "space_group": "Pmmn", "lattice_lengths_A": [4.764, 6.022, 5.165], "face": "(100)", "cells_in_the_ending": 1, "outer_planes_before_relaxing": "Ag₃Sn, Ag₃Sn at 2.4 Å", "on_the_relaxed_bare_face": "each element's outermost atom lies at a depth of 0.0 Å for Sn and 0.2 Å for Ag", "bare_work_function_eV": 4.57}, "film": {"formula": "Pt2Si3", "space_group": "P6_3/mmc", "lattice_lengths_A": [3.903, 3.903, 12.003], "face": "(0001)", "cells_in_the_ending": 1, "outer_planes_before_relaxing": "Pt, Si at 0.9 Å, Si at 2.4 Å", "on_the_relaxed_bare_face": "each element's outermost atom lies at a depth of 0.0 Å for Pt and 0.6 Å for Si", "note": "The lattice lengths are the unstrained crystal's, and the bare levels the strained film's.", "bare_work_function_eV": 4.35}, "fit": "9 cells of Pt₂Si₃(0001) on 4 of Ag₃Sn(100), with [1-210] along [01-2], in 124.4 Å² and 170 atoms; the film is strained by +2.9% and +1.9% in the plane and −1.5% along its normal", "values": {"work_of_separation_J_per_m2": 1.86, "shortest_distance_across_A": 2.69, "contact_potential_eV": -0.22}, "standard_errors": {}, "definitions": {"work_of_separation_J_per_m2": "The energy to part the interface into two relaxed slabs, with the film still strained.", "shortest_distance_across_A": "The shortest distance between an atom of the substrate and one of the film.", "contact_potential_eV": "The film's work function less the substrate's, on the bare faces that join."}, "search": ["the learned potential PET-MAD, with D3's dispersion, relaxed 48 placings of 3 pairs of endings, and has a work of separation of 1.94 J/m² for this one", "Ag₃Sn ends, before relaxing and in one cell of its face, in Ag₃Sn, Ag₃Sn at 2.4 Å", "Pt₂Si₃ ends, before relaxing and in one cell of its face, in Pt, Si at 0.9 Å, Si at 2.4 Å"], "other_endings": ["in the same DFT with Pt₂Si₃ ending in Si, Pt at 0.9 Å, Si at 2.2 Å, which ranks 0.34 J/m² behind: contact potential +0.12 eV and work of separation 1.51 J/m², with a bare work function of 4.69 eV for Pt₂Si₃ and Si–Ag nearest across (its joined cell's furthest atom, of Pt, moved 0.67 Å)", "in the same DFT with Pt₂Si₃ ending in Si, Pt at 1.4 Å, Si at 2.2 Å, which ranks 0.47 J/m² behind: contact potential −0.12 eV and work of separation 1.43 J/m², with a bare work function of 4.45 eV for Pt₂Si₃ and Si–Ag nearest across (its joined cell's furthest atom, of Si, moved 0.55 Å)"], "bonding": "shortest distance across 2.69 Å (Pt–Sn, the film's atom first); contacts within 1.17 times their covalent radii and 0.7 Å of both atoms' shortest: Pt–Sn 4.8 per nm² at 2.69–3.07 Å, Pt–Ag 16.9 per nm² at 2.70–3.28 Å, Si–Ag 1.6 per nm² at 2.80–2.84 Å", "structure": {"cell_A": [[10.33, 6.022, 0.0], [-10.33, 6.022, 0.0], [0.0, 0.0, 35.84]], "symbols": "Ag Ag Ag Sn Ag Ag Ag Sn Ag Ag Ag Sn Ag Ag Ag Sn Ag Ag Ag Sn Ag Ag Ag Sn Ag Ag Ag Sn Ag Ag Ag Sn Ag Ag Ag Sn Ag Ag Ag Sn Ag Ag Ag Sn Ag Ag Ag Sn Ag Ag Ag Sn Ag Ag Ag Sn Ag Ag Ag Sn Ag Ag Ag Sn Ag Ag Ag Sn Ag Ag Ag Sn Ag Ag Ag Sn Ag Ag Ag Sn Si Pt Si Si Pt Si Pt Si Si Pt Si Pt Si Si Pt Si Pt Si Si Pt Si Pt Si Si Pt Si Pt Si Si Pt Si Pt Si Si Pt Si Pt Si Si Pt Si Pt Si Si Pt Si Pt Si Si Pt Si Pt Si Si Pt Si Pt Si Si Pt Si Pt Si Si Pt Si Pt Si Si Pt Si Pt Si Si Pt Si Pt Si Si Pt Si Pt Si Si Pt Si Pt Si Si Pt", "substrate_atoms": 80, "positions_from_the_learned_potential_A": [[-4.26, 9.03, 7.22], [-1.72, 10.56, 7.23], [-1.72, 7.51, 7.23], [-4.27, 6.02, 6.97], [-0.85, 6.02, 9.58], [6.87, 4.56, 9.57], [-3.45, 7.48, 9.57], [-0.89, 9.03, 9.59], [-4.27, 9.03, 11.98], [-1.74, 10.54, 11.98], [-1.74, 7.53, 11.98], [-4.3, 6.02, 11.98], [-0.92, 6.0, 14.47], [6.92, 4.62, 14.4], [-3.36, 7.51, 14.32], [-0.88, 9.03, 14.46], [-4.37, 8.99, 16.56], [-1.7, 10.49, 16.85], [-1.85, 7.59, 16.97], [-4.38, 6.13, 16.62], [0.9, 3.01, 7.22], [3.45, 4.54, 7.23], [-6.88, 7.51, 7.23], [-9.43, 6.02, 6.97], [-6.02, 6.02, 9.58], [1.71, 4.56, 9.57], [1.71, 1.46, 9.57], [4.27, 3.01, 9.59], [0.89, 3.01, 11.98], [3.42, 4.52, 11.98], [-6.91, 7.53, 11.98], [-9.46, 6.02, 11.98], [-6.05, 5.95, 14.22], [1.68, 4.58, 14.29], [1.67, 1.51, 14.23], [4.29, 3.08, 14.24], [0.95, 2.98, 16.55], [3.39, 4.39, 16.61], [-6.87, 7.51, 16.41], [-9.29, 6.06, 16.63], [0.9, 9.03, 7.22], [-6.88, 4.54, 7.23], [3.45, 7.51, 7.23], [0.9, 6.02, 6.97], [4.31, 6.02, 9.58], [1.71, 10.58, 9.57], [1.71, 7.48, 9.57], [4.27, 9.03, 9.59], [0.89, 9.03, 11.98], [-6.91, 4.52, 11.98], [3.42, 7.53, 11.98], [0.87, 6.02, 11.98], [4.32, 6.06, 14.42], [1.68, 10.47, 14.31], [1.71, 7.52, 14.44], [4.36, 8.92, 14.4], [0.92, 9.15, 16.95], [-6.89, 4.54, 16.53], [3.37, 7.57, 16.88], [0.89, 5.91, 16.91], [-4.26, 3.01, 7.22], [-1.72, 4.54, 7.23], [-1.72, 1.49, 7.23], [6.06, 6.02, 6.97], [9.48, 6.02, 9.58], [-3.46, 4.56, 9.57], [6.88, 7.48, 9.57], [-0.89, 3.01, 9.59], [-4.27, 3.01, 11.98], [-1.74, 4.52, 11.98], [-1.74, 1.51, 11.98], [6.03, 6.02, 11.98], [9.37, 6.05, 14.43], [-3.46, 4.45, 14.43], [6.88, 7.51, 14.99], [-0.99, 2.97, 14.4], [-4.46, 3.27, 17.28], [-1.74, 4.42, 16.88], [-1.4, 1.51, 17.22], [5.89, 5.77, 17.27], [5.48, 6.04, 28.87], [3.17, 6.03, 28.14], [4.31, 4.03, 27.27], [3.18, 6.05, 25.64], [4.31, 4.05, 24.87], [5.74, 5.54, 23.36], [4.66, 3.46, 22.19], [3.5, 5.49, 21.42], [4.63, 3.58, 19.72], [3.45, 5.6, 19.04], [2.04, 8.05, 28.87], [-0.27, 8.04, 28.14], [0.87, 6.04, 27.27], [-0.27, 8.06, 25.64], [0.87, 6.06, 24.87], [2.29, 7.55, 23.35], [1.22, 5.43, 22.24], [0.06, 7.47, 21.42], [1.18, 5.48, 19.84], [0.07, 7.47, 19.05], [-1.41, 10.05, 28.87], [6.62, 4.03, 28.14], [-2.57, 8.04, 27.27], [6.62, 4.05, 25.64], [-2.57, 8.06, 24.87], [-1.14, 9.54, 23.34], [-2.23, 7.43, 22.2], [-3.38, 9.47, 21.41], [-2.26, 7.5, 19.73], [-3.38, 9.56, 19.04], [2.04, 4.03, 28.87], [-0.27, 4.03, 28.14], [0.87, 2.02, 27.27], [-0.27, 4.05, 25.64], [0.87, 2.04, 24.87], [2.31, 3.51, 23.34], [1.2, 1.42, 22.19], [0.05, 3.46, 21.43], [1.15, 1.53, 19.73], [-0.01, 3.54, 19.05], [-1.41, 6.04, 28.87], [-3.71, 6.03, 28.14], [-2.57, 4.03, 27.27], [-3.71, 6.05, 25.64], [-2.57, 4.05, 24.87], [-1.14, 5.54, 23.35], [-2.22, 3.43, 22.23], [-3.39, 5.46, 21.4], [-2.29, 3.5, 19.78], [-3.42, 5.48, 19.02], [-4.85, 8.05, 28.87], [3.17, 2.02, 28.14], [-6.02, 6.04, 27.27], [3.18, 2.04, 25.64], [-6.02, 6.06, 24.87], [-4.59, 7.55, 23.33], [-5.67, 5.45, 22.19], [-6.83, 7.49, 21.44], [-5.76, 5.52, 19.72], [-6.86, 7.59, 19.09], [-1.41, 2.02, 28.87], [6.62, 8.04, 28.14], [7.76, 6.04, 27.27], [6.62, 8.06, 25.64], [7.76, 6.06, 24.87], [-1.14, 1.51, 23.35], [8.09, 5.43, 22.23], [6.95, 7.48, 21.46], [8.05, 5.52, 19.8], [6.91, 7.53, 19.1], [-4.85, 4.03, 28.87], [3.17, 10.05, 28.14], [4.31, 8.04, 27.27], [3.18, 10.07, 25.64], [4.31, 8.06, 24.87], [-4.59, 3.54, 23.35], [4.65, 7.46, 22.23], [3.48, 9.5, 21.43], [4.61, 7.56, 19.8], [3.46, 9.5, 19.05], [-8.29, 6.04, 28.87], [10.06, 6.03, 28.14], [0.87, 10.05, 27.27], [10.06, 6.05, 25.64], [0.87, 10.07, 24.87], [-8.03, 5.53, 23.33], [1.19, 9.46, 22.2], [0.04, 11.49, 21.39], [1.14, 9.55, 19.73], [-0.04, 11.56, 19.01]], "relaxed_positions_A": [[-4.26, 9.03, 7.22], [-1.72, 10.56, 7.23], [-1.72, 7.51, 7.23], [-4.27, 6.02, 6.97], [-0.85, 6.02, 9.58], [6.87, 4.56, 9.57], [-3.45, 7.48, 9.57], [-0.89, 9.03, 9.59], [-4.27, 9.03, 11.98], [-1.74, 10.54, 11.98], [-1.74, 7.53, 11.98], [-4.3, 6.02, 11.98], [-0.93, 6.0, 14.44], [6.92, 4.66, 14.37], [-3.35, 7.49, 14.32], [-0.87, 9.03, 14.43], [-4.34, 9.02, 16.51], [-1.72, 10.5, 16.85], [-1.84, 7.58, 16.94], [-4.4, 6.17, 16.63], [0.9, 3.01, 7.22], [3.45, 4.54, 7.23], [-6.88, 7.51, 7.23], [-9.43, 6.02, 6.97], [-6.02, 6.02, 9.58], [1.71, 4.56, 9.57], [1.71, 1.46, 9.57], [4.27, 3.01, 9.59], [0.89, 3.01, 11.98], [3.42, 4.52, 11.98], [-6.91, 7.53, 11.98], [-9.46, 6.02, 11.98], [-6.03, 5.96, 14.23], [1.69, 4.6, 14.28], [1.67, 1.5, 14.24], [4.3, 3.08, 14.22], [0.98, 3.02, 16.57], [3.39, 4.47, 16.57], [-6.87, 7.57, 16.43], [-9.29, 6.11, 16.65], [0.9, 9.03, 7.22], [-6.88, 4.54, 7.23], [3.45, 7.51, 7.23], [0.9, 6.02, 6.97], [4.31, 6.02, 9.58], [1.71, 10.58, 9.57], [1.71, 7.48, 9.57], [4.27, 9.03, 9.59], [0.89, 9.03, 11.98], [-6.91, 4.52, 11.98], [3.42, 7.53, 11.98], [0.87, 6.02, 11.98], [4.32, 6.1, 14.4], [1.67, 10.5, 14.33], [1.73, 7.53, 14.44], [4.35, 8.96, 14.41], [0.95, 9.18, 16.98], [-6.89, 4.59, 16.56], [3.38, 7.55, 16.91], [0.82, 5.92, 16.85], [-4.26, 3.01, 7.22], [-1.72, 4.54, 7.23], [-1.72, 1.49, 7.23], [6.06, 6.02, 6.97], [9.48, 6.02, 9.58], [-3.46, 4.56, 9.57], [6.88, 7.48, 9.57], [-0.89, 3.01, 9.59], [-4.27, 3.01, 11.98], [-1.74, 4.52, 11.98], [-1.74, 1.51, 11.98], [6.03, 6.02, 11.98], [9.37, 6.07, 14.45], [-3.44, 4.45, 14.43], [6.88, 7.52, 15.04], [-0.97, 2.97, 14.39], [-4.45, 3.28, 17.24], [-1.75, 4.43, 16.88], [-1.43, 1.51, 17.2], [5.9, 5.76, 17.22], [5.53, 5.95, 28.9], [3.23, 5.94, 28.17], [4.37, 3.94, 27.3], [3.23, 5.96, 25.67], [4.37, 3.96, 24.91], [5.73, 5.55, 23.46], [4.68, 3.41, 22.22], [3.52, 5.45, 21.44], [4.64, 3.53, 19.75], [3.51, 5.56, 19.07], [2.09, 7.96, 28.9], [-0.22, 7.95, 28.17], [0.92, 5.95, 27.3], [-0.21, 7.97, 25.67], [0.92, 5.97, 24.91], [2.29, 7.53, 23.39], [1.23, 5.38, 22.24], [0.07, 7.43, 21.42], [1.19, 5.45, 19.82], [0.07, 7.46, 19.05], [-1.35, 9.96, 28.9], [6.67, 3.94, 28.17], [-2.52, 7.95, 27.3], [6.67, 3.96, 25.67], [-2.52, 7.97, 24.91], [-1.15, 9.49, 23.36], [-2.22, 7.38, 22.21], [-3.37, 9.41, 21.4], [-2.26, 7.46, 19.75], [-3.37, 9.54, 19.03], [2.09, 3.94, 28.9], [-0.22, 3.94, 28.17], [0.92, 1.93, 27.3], [-0.21, 3.96, 25.67], [0.92, 1.95, 24.91], [2.31, 3.48, 23.39], [1.2, 1.37, 22.22], [0.06, 3.42, 21.43], [1.13, 1.5, 19.76], [-0.05, 3.51, 19.06], [-1.35, 5.95, 28.9], [-3.66, 5.94, 28.17], [-2.52, 3.94, 27.3], [-3.66, 5.96, 25.67], [-2.52, 3.96, 24.91], [-1.13, 5.49, 23.38], [-2.22, 3.38, 22.26], [-3.38, 5.41, 21.42], [-2.3, 3.48, 19.81], [-3.45, 5.43, 19.05], [-4.8, 7.96, 28.9], [3.23, 1.93, 28.17], [-5.96, 5.95, 27.3], [3.23, 1.95, 25.67], [-5.96, 5.97, 24.91], [-4.57, 7.52, 23.37], [-5.67, 5.41, 22.22], [-6.83, 7.45, 21.48], [-5.79, 5.52, 19.75], [-6.89, 7.58, 19.13], [-1.35, 1.93, 28.9], [6.67, 7.95, 28.17], [7.81, 5.95, 27.3], [6.67, 7.97, 25.67], [7.81, 5.97, 24.91], [-1.14, 1.47, 23.39], [8.07, 5.38, 22.25], [6.95, 7.44, 21.47], [8.02, 5.51, 19.83], [6.88, 7.51, 19.1], [-4.8, 3.94, 28.9], [3.23, 9.96, 28.17], [4.37, 7.95, 27.3], [3.23, 9.98, 25.67], [4.37, 7.97, 24.91], [-4.58, 3.52, 23.4], [4.66, 7.43, 22.25], [3.49, 9.47, 21.43], [4.6, 7.55, 19.82], [3.47, 9.49, 19.06], [-8.24, 5.95, 28.9], [10.11, 5.94, 28.17], [0.92, 9.96, 27.3], [10.12, 5.96, 25.67], [0.92, 9.98, 24.91], [-8.02, 5.5, 23.37], [1.2, 9.42, 22.21], [0.03, 11.45, 21.4], [1.14, 9.54, 19.74], [-0.08, 11.56, 19.03]], "largest_force_eV_per_A": 0.017}, "notes_on_the_results": {"warnings": ["In the joined cell, through much of the slab of Pt₂Si₃, some distances between neighbours have changed by about 0.5 Å beyond any strain, so it may no longer have the structure that is named."]}, "run_times": ["structure search with the learned potential PET-MAD and D3 (170 atoms): 355 s on 16 vCPUs (AMD EPYC).", "r²SCAN+rVV10 relaxation of a slab in our DFT code, 7 runs (80 to 170 atoms): 148 to 1,023 s each on 16 vCPUs (Intel Xeon).", "r²SCAN+rVV10 single point of a slab in our DFT code, 3 runs (170 atoms): 288 to 620 s each on 60 vCPUs (AMD EPYC, Intel Xeon).", "r²SCAN+rVV10 single point of a slab in our DFT code, 4 runs (80 to 90 atoms): 131 to 423 s each on 16 vCPUs (Intel Xeon)."]}